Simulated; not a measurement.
{"formula": "NaAcNbN3", "space_group": "C2/c", "property": "orbital make-up of the electronic states", "method": {"name": "r²SCAN, with Löwdin's projections of the states", "program": "our DFT code", "known_error": "In our tests on 61 crystals, our DFT code and VASP agreed within 0.05 eV on a centre and 1 point on a share nine times in ten, but another choice of orbitals often changes a share by 10 to 60% of itself, and typically moves a centre by 0.1 eV, or by 0.3 for an early metal's d and 0.7 for a metal's p."}, "notes": ["Our DFT code projects the states on free atoms' orbitals, made orthogonal by Löwdin's method, and our own script averages over energy, so counts and shares are approximate.", "A shell's centre is the mean energy of the middle 80% of its filled states, over all its element's atoms, and its marks are the means around their 10% and 90% points. Its count includes its share of the bonds, so a formally empty shell has one too.", "What a shell has below the lowest energy that is counted, as in the 2s bands of N, O and F, is left out, so its count can be short.", "Energies are from the valence-band top, and states are counted down to −12 eV. A shell may have gaps between its marks, so its centre is a mean and needn't be a level. Weight in a distant band can pull a mark far out, and the centre too.", "The shares of the highest filled and the lowest empty state are means over any states that are degenerate with them. Those within 0.3 eV can differ, since a flatter band nearby can outweigh that state.", "The rest of the states lies in shells that aren't named, such as most elements' outer s, or in no orbital, as between the atoms. Most metals' empty p shells aren't projected on, so their neighbours' counts and shares take in part of that weight.", "The d shell of Ac is wide enough to take in part of the neighbours' states, so its weight in the filled states can be too high.", "The f shell of Ac is empty in the free atom, so its count is mixed in from other states, and its weight in the filled states depends much on the projection.", "The values leave out spin–orbit coupling.", "The remaining notes are on the crystal's structure and ground state.", "The gap in r²SCAN is typically 20 to 30% too narrow, by our tests."], "values": {"filled_shells": {"Ac 6d": {"electrons_per_atom": 1.3, "centre_eV": -2.37, "lower_mark_eV": -3.9, "upper_mark_eV": -0.9}, "Ac 5f": {"electrons_per_atom": 0.4, "centre_eV": -1.81, "lower_mark_eV": -4.1, "upper_mark_eV": -0.5}, "Nb 4d": {"electrons_per_atom": 2.9, "centre_eV": -3.28, "lower_mark_eV": -4.3, "upper_mark_eV": -1.7}, "N 2p": {"electrons_per_atom": 4.1, "centre_eV": -2.12, "lower_mark_eV": -3.9, "upper_mark_eV": -0.6}}, "shares_within_0.3_eV_of_the_valence_band_top_percent": {"N 2p": 87, "Ac 5f": 4, "Ac 6d": 3, "Nb 4d": 1, "the rest": 5}, "shares_within_0.3_eV_of_the_conduction_band_bottom_percent": {"Ac 6d": 72, "Nb 4d": 13, "N 2p": 8, "Ac 5f": 2, "the rest": 6}, "shares_of_the_highest_filled_state_percent": {"N 2p": 87, "Ac 5f": 8, "Ac 6d": 1, "Nb 4d": 1, "the rest": 4}, "shares_of_the_lowest_empty_state_percent": {"Ac 6d": 79, "Nb 4d": 9, "N 2p": 6, "the rest": 6}}, "structure": {"cell": {"a": 5.778, "b": 11.418, "c": 5.626, "beta": 102.73}, "sites": [["Na", "4e", 0, 0.0663, 0.25], ["Ac", "4e", 0, 0.7556, 0.25], ["Nb", "4e", 0, 0.4511, 0.25], ["N", "4e", 0, 0.2763, 0.25], ["N", "8f", 0.209, 0.4435, 0.9819]], "relaxed_in": "r²SCAN", "starting_structure": "a calculated one from the Alexandria database"}, "ground_state": {"method": "r²SCAN", "program": "our DFT code", "energy_above_hull_meV_per_atom": 7, "magnetic_order": "none"}, "run_times": {"this_property": ["Our DFT code, r²SCAN single point with density of states (12 atoms, 5×5×5 k-mesh, 1,210-point k-mesh for the density of states): 48 s on 16 vCPUs (Intel Xeon)."]}}